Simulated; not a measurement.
{"formula": "CaAl", "space_group": "Cmcm", "property": "plasma frequency and Fermi velocity", "method": {"name": "r²SCAN", "program": "The DFT code and BoltzTraP2 26.3.1", "known_error": "In our tests on 28 metals, its plasma frequencies missed the measured ones by 13% in the median and were mostly too high, most of all in the magnets Fe and FeSn, at 1.7 and 2.6 times the measured."}, "notes": ["BoltzTraP2 interpolated the bands from 318 irreducible k-points. The sums over the Fermi surface are at 300 K, without spin–orbit coupling. The plasma frequency is Drude's, unscreened. All electrons are taken to have one mean free path λ, which isn't calculated. Correlations that make electrons heavier are left out."], "values": {"plasma_frequency_eV": 4.27, "rms_fermi_velocity_1e5_m_per_s": 6.62, "resistivity_times_mean_free_path_1e-16_ohm_m2": 18.9, "lowest_plasma_frequency_eV": 2.43, "highest_plasma_frequency_eV": 6.29, "resistivity_times_mean_free_path_along_best_axis_1e-16_ohm_m2": 9.71, "resistivity_times_mean_free_path_along_worst_axis_1e-16_ohm_m2": 41.1}, "structure": {"cell": {"a": 4.072, "b": 11.924, "c": 4.527}, "sites": [["Ca", "4c", 0, 0.1503, 0.25], ["Al", "4c", 0, 0.4367, 0.25]], "relaxed_in": "r²SCAN", "starting_structure": "a calculated one, made by putting other elements into a structure from the Materials Project or the Crystallography Open Database and relaxing it with the learned potential PET-OMat"}, "ground_state": {"method": "r²SCAN", "program": "dft", "energy_above_hull_meV_per_atom": 31, "magnetic_order": "none"}, "notes_on_the_results": {"notes": ["The plasma frequency is 6.29 eV along a, 3.03 along c and 2.43 along b, with a root mean square of 4.27. On their own k-mesh, these sums have 0.44 states per eV and atom at the Fermi level.", "The resistivity times λ is 9.71 × 10⁻¹⁶ Ω m² along a, 31.7 along c and 41.1 along b, with a harmonic mean of 18.9.", "The remaining notes are on the crystal's structure and ground state.", "Another structure of this formula, one built by analogy with a form of EuAl, in space group Pmmn, lies 31 meV per atom below the crystal."]}, "run_times": {"this_property": ["r²SCAN single point with band energies, 3 runs (4 atoms, 400 k-points): from 10 s (bands at 320 k-points) to 15 s (bands at 318 k-points) on 4 vCPUs (Intel Xeon), summing to 37 s.", "BoltzTraP2, band interpolation and Boltzmann transport, 2 runs (4 atoms, 5 bands): 6 s (318 irreducible k-points) and 8 s (132 irreducible k-points) on 4 vCPUs (AMD EPYC).", "Together these used 3.4 vCPU-minutes."]}}